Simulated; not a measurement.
{"formula": "Cu2MgSnTe4", "space_group": "P-42m", "property": "surface energy and work function", "of": {"face": "(1 0 0)", "termination": "half a plane of CuSn, with 2 Te at 1.57 Å beneath it as cut"}, "method": {"name": "r²SCAN+rVV10 on a slab", "program": "dft", "known_error": "In our r²SCAN tests, work functions were 0.2 eV too low on average and up to 0.7 (37 faces of 16 crystals), and five elements' mean surface energies within 21% of measurement; compounds' are untested."}, "notes": ["The surface stress is rough: in our test on one face of a metal, it went from 0.8 to 1.9 N/m with the mesh and the thickness.", "The cut leaves half of one plane on each side, and a face that ends in a whole plane can have very different values.", "The cut breaks 5.2 Cu–Te (2.57 Å) and 5.2 Sn–Te (2.81 Å) bonds per nm², for the two new faces together.", "The slab is bare and stoichiometric. A learned potential (PET-OMat) chose its cut and starting positions, from which r²SCAN+rVV10 relaxed it, with its middle held. A reconstruction may have been missed, and no other thickness was tried.", "The values leave out spin–orbit coupling.", "The remaining notes are on the crystal's structure and ground state.", "r²SCAN+rVV10 puts Cu's and Ag's filled d levels too high, so such a compound's gap is typically 0.6 to 1.1 eV too narrow, and can close."], "caution": "Some of these results are doubtful; see the notes after them.", "structure": {"cell": {"a": 6.187, "c": 6.165}, "sites": [["Cu", "2e", 0.5, 0, 0], ["Mg", "1b", 0.5, 0.5, 0.5], ["Sn", "1c", 0, 0, 0.5], ["Te", "4n", 0.2534, 0.2534, 0.2196]], "relaxed_in": "r²SCAN+rVV10", "starting_structure": "a calculated one from the Open Quantum Materials Database", "slab": {"atoms": 48, "thickness_A": 18.6, "surface_cell": {"a": 6.16, "b": 12.37, "gamma": 90.0}}}, "values": {"surface_energy_J_per_m2": 0.58, "work_function_eV": null, "tensile_surface_stress_averaged_over_directions_N_per_m": 0.8, "outer_atoms_move_out_from_slab_middle_A": {"Cu": -2.21, "Sn": -0.83}}, "ground_state": {"method": "r²SCAN+rVV10", "program": "dft", "energy_above_hull_meV_per_atom": 35, "magnetic_order": "none"}, "notes_on_the_results": {"notes": ["The crystal has next to no gap, but the slab has one of 0.30 eV, and its Fermi level is taken at the middle of that. So its levels are unreliable, and aren't given as values.", "Relaxing forms new Cu–Te bonds of 2.74 Å in place of severed ones.", "It moves Sn atoms by up to 2.8 Å, so the values are of a face that has rearranged, and may no longer end as it was cut."]}, "run_times": {"this_property": ["The learned potential PET-OMat, first guess at the structure, which DFT may not use (8 atoms): 7 s on 4 vCPUs (Intel Xeon).", "The learned potential PET-OMat, screening and relaxations of candidate slabs, 3 runs (at most 112 atoms): from 32 s (1 face) to 4.1 min (13 faces) on 16 vCPUs (AMD EPYC), summing to 6.3 min.", "r²SCAN+rVV10 relaxation in a fixed cell, 3 runs (cell with vacuum): from 46 s (24 atoms, 36 k-points, 4 steps) to 2.1 min (48 atoms, 18 k-points, 6 steps) on 16 vCPUs (AMD EPYC), summing to 3.8 min.", "r²SCAN+rVV10 single point, 6 runs: from 14 s (8 atoms, 891 k-points) to 3.0 min (48 atoms, 45 k-points, cell with vacuum) on 16 vCPUs, summing to 6.2 min.", "r²SCAN+rVV10 single point with band energies, 2 runs (cell with vacuum): 53 s (24 atoms, 81 k-points, bands at 11 k-points) and 1.8 min (48 atoms, 45 k-points, bands at 14 k-points) on 16 vCPUs (AMD EPYC).", "Together these used 5.1 vCPU-hours.", "These runs were for 3 cuts of its faces together."]}}